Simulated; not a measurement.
{"formula": "Ba2AlTaO6", "space_group": "R-3m", "property": "phonon spectrum", "method": {"name": "harmonic phonons by finite displacements in r²SCAN", "program": "The DFT code for the forces and phonopy 4.13 for the interpolation, with our own scripts for the force constants and sums", "known_error": "In our tests of r²SCAN on insulators without moments, the highest optical frequency at Γ, without any longitudinal shift, was typically 1.3% from the measured one (91 crystals) and the entropy at 298 K 1.2% (62), with nine in ten within about 6 and 4%, but one soft polar mode was 30% too low."}, "notes": ["The force constants are from frozen waves at 4 distinct wavevectors, on a superlattice that is at least 11 Å across.", "The LO–TO splitting is from Born charges and ε∞ found by perturbation theory with r²SCAN.", "The sums over the modes are given whether or not the crystal survives to each temperature, and leave out anharmonicity and thermal expansion.", "An instability between the calculated wavevectors could be missed, as could a weak one to a uniform strain.", "The Debye temperature is that of a Debye spectrum with the same mean frequency, and can lie far from the usual one, which rests on the sound waves.", "The dispersion's lines are in the reciprocal axes of the conventional cell, and run from Γ up to the wave that doubles the primitive cell. A point with * is interpolated, which is least sure for the lowest branches, and can make a real mode imaginary. At ζ = 0 the longitudinal modes have their shift for that direction.", "Wavevectors q are in the reciprocal axes of the conventional cell.", "The values leave out spin–orbit coupling.", "The remaining notes are on the crystal's structure and ground state.", "In a wide-gap oxide of Ti, V, Nb, Ta, Mo or W, the gap in r²SCAN is typically 0 to 15% below the measured edge of absorption, by our tests."], "caution": "The crystal's structure or ground state is in some doubt; see the notes after the results.", "values": {"has_imaginary_modes": false, "highest_frequency_cm-1": 815, "optical_frequencies_at_gamma_cm-1": [72, 72, 93, 93, 94, 97, 99, 119, 119, 121, 134, 143, 143, 144, 144, 179, 179, 196, 202, 202, 211, 217, 249, 249, 278, 286, 314, 314, 314, 314, 330, 369, 369, 373, 373, 416, 419, 419, 428, 428, 484, 488, 488, 503, 503, 523, 523, 551, 551, 580, 608, 644, 646, 646, 659, 778, 814], "frequencies_at_zone_boundary_cm-1": {"q = (0, 0, 3/2)": [46, 46, 51, 51, 83, 93, 94, 94, 100, 104, 118, 118, 142, 144, 144, 144, 144, 149, 155, 165, 165, 181, 214, 214, 235, 251, 251, 285, 286, 286, 313, 322, 322, 374, 374, 401, 401, 403, 403, 416, 426, 426, 476, 487, 487, 506, 506, 507, 518, 518, 553, 553, 608, 645, 646, 646, 653, 701, 782, 815], "q = (1/2, 0, 1/2)": [71, 75, 78, 80, 82, 90, 94, 101, 104, 105, 109, 133, 140, 149, 149, 155, 164, 172, 179, 185, 216, 217, 232, 251, 256, 261, 282, 285, 293, 303, 330, 333, 352, 354, 361, 371, 381, 386, 408, 418, 429, 437, 454, 471, 483, 497, 512, 520, 537, 554, 560, 568, 604, 614, 625, 638, 642, 745, 772, 793], "q = (0, 1/2, 1)": [77, 77, 80, 81, 81, 90, 90, 96, 104, 104, 122, 125, 144, 146, 146, 151, 165, 183, 185, 185, 200, 211, 234, 249, 257, 267, 273, 290, 291, 315, 324, 341, 342, 353, 358, 362, 390, 392, 398, 416, 431, 442, 468, 472, 484, 494, 518, 520, 525, 558, 558, 571, 605, 608, 621, 642, 647, 740, 774, 791]}, "dispersion_cm-1": {"(ζ, 0, 0)": {"ζ = 0": [0, 0, 0, 72, 72, 93, 94, 94, 97, 99, 119, 119, 121, 134, 143, 143, 144, 154, 179, 196, 202, 202, 210, 211, 217, 249, 278, 285, 287, 314, 314, 314, 314, 330, 369, 373, 373, 410, 416, 419, 419, 428, 461, 484, 488, 488, 503, 503, 523, 551, 551, 580, 589, 608, 644, 646, 659, 727, 778, 814], "ζ = 3/4*": [55, 64, 75, 76, 81, 91, 94, 106, 107, 109, 112, 118, 125, 145, 148, 149, 160, 161, 172, 175, 192, 210, 218, 223, 248, 258, 276, 291, 295, 303, 305, 321, 331, 357, 372, 389, 392, 399, 409, 412, 425, 428, 455, 485, 485, 499, 500, 520, 524, 540, 556, 577, 606, 615, 631, 637, 644, 743, 766, 806], "ζ = 3/2": [77, 77, 80, 81, 81, 90, 90, 96, 104, 104, 122, 125, 144, 146, 146, 151, 165, 183, 185, 185, 200, 211, 234, 249, 257, 267, 273, 290, 291, 315, 324, 341, 342, 353, 358, 362, 390, 392, 398, 416, 431, 442, 468, 472, 484, 494, 518, 520, 525, 558, 558, 571, 605, 608, 621, 642, 647, 740, 774, 791]}, "(ζ, ζ, 0)": {"ζ = 0": [0, 0, 0, 72, 72, 93, 94, 94, 97, 99, 119, 119, 121, 134, 143, 143, 144, 154, 179, 196, 202, 202, 210, 211, 217, 249, 278, 285, 287, 314, 314, 314, 314, 330, 369, 373, 373, 410, 416, 419, 419, 428, 461, 484, 488, 488, 503, 503, 523, 551, 551, 580, 589, 608, 644, 646, 659, 727, 778, 814], "ζ = 1/3*": [75, 77, 80, 82, 87, 88, 91, 100, 103, 107, 111, 131, 138, 150, 153, 157, 176, 178, 188, 199, 207, 219, 233, 240, 262, 273, 283, 286, 301, 307, 318, 334, 344, 353, 368, 380, 384, 395, 399, 408, 436, 439, 456, 458, 497, 498, 508, 509, 532, 539, 592, 594, 600, 605, 621, 623, 637, 762, 765, 782], "ζ = 1/2": [77, 77, 80, 81, 81, 90, 90, 96, 104, 104, 122, 125, 144, 146, 146, 151, 165, 183, 185, 185, 200, 211, 234, 249, 257, 267, 273, 290, 291, 315, 324, 341, 342, 353, 358, 362, 390, 392, 398, 416, 431, 442, 468, 472, 484, 494, 518, 520, 525, 558, 558, 571, 605, 608, 621, 642, 647, 740, 774, 791]}, "(0, 0, ζ)": {"ζ = 0": [0, 0, 0, 72, 72, 93, 93, 94, 99, 111, 119, 119, 122, 134, 143, 143, 144, 144, 179, 179, 196, 202, 202, 211, 217, 249, 249, 287, 306, 314, 314, 314, 314, 369, 369, 373, 373, 416, 419, 419, 428, 428, 474, 488, 488, 503, 503, 510, 523, 523, 551, 551, 608, 643, 646, 646, 659, 697, 783, 814], "ζ = 3/4*": [25, 25, 57, 66, 66, 92, 93, 94, 94, 115, 118, 118, 126, 140, 143, 143, 145, 145, 171, 171, 181, 194, 209, 209, 230, 250, 250, 286, 295, 295, 309, 322, 322, 372, 372, 384, 384, 415, 415, 416, 427, 427, 475, 487, 487, 504, 504, 509, 521, 521, 552, 552, 608, 644, 646, 646, 656, 699, 783, 814], "ζ = 3/2": [46, 46, 51, 51, 83, 93, 94, 94, 100, 104, 118, 118, 142, 144, 144, 144, 144, 149, 155, 165, 165, 181, 214, 214, 235, 251, 251, 285, 286, 286, 313, 322, 322, 374, 374, 401, 401, 403, 403, 416, 426, 426, 476, 487, 487, 506, 506, 507, 518, 518, 553, 553, 608, 645, 646, 646, 653, 701, 782, 815]}}, "density_of_states": {"bin_width_cm-1": 50, "percent_of_modes": [1, 12, 12, 10, 6, 8, 7, 8, 7, 7, 6, 4, 8, 0, 1, 3, 1]}, "mean_frequency_cm-1": 334, "mean_frequency_by_element_cm-1": {"Ba": 108, "Al": 388, "Ta": 185, "O": 426}, "debye_temperature_of_the_mean_frequency_K": 641, "widest_gap_cm-1": 38, "branch_groups": [{"branches": 57, "range_cm-1": [0, 659], "kinetic_energy_percent": {"O": 58, "Ba": 21, "Ta": 10, "Al": 10}}, {"branches": 3, "range_cm-1": [697, 815], "kinetic_energy_percent": {"O": 96}}], "zero_point_energy_meV_per_atom": 62.2, "vibrational_free_energy_meV_per_atom": {"50 K": 62, "100 K": 60, "200 K": 49, "298 K": 31, "600 K": -63, "1000 K": -243}, "vibrational_entropy_J_per_K_mol_atoms": {"50 K": 1.8, "100 K": 6.1, "200 K": 14.6, "298 K": 21.7, "600 K": 36.8, "1000 K": 49.0}, "isochoric_heat_capacity_J_per_K_mol_atoms": {"50 K": 3.8, "100 K": 8.9, "200 K": 15.8, "298 K": 19.5, "600 K": 23.3, "1000 K": 24.3}, "isochoric_specific_heat_at_298_K_J_per_g_K": 0.338, "mean_on_site_force_constant_N_per_m": {"Ba": 112, "Al": 273, "Ta": 547, "O": 199}, "rms_displacement_along_one_axis_at_298_K_Å": {"Ba": 0.079, "Al": 0.066, "Ta": 0.057, "O": 0.079}, "rms_displacement_along_one_axis_at_0_K_Å": {"Ba": 0.036, "Al": 0.044, "Ta": 0.027, "O": 0.056}, "rms_displacement_by_axis_at_298_K_Å": {"Ba": {"c": 0.085, "perpendicular to c": 0.075}, "Al": {"c": 0.061, "perpendicular to c": 0.068}, "Ta": {"c": 0.053, "perpendicular to c": 0.058}, "O": {"c": 0.078, "perpendicular to c": 0.08}}}, "structure": {"cell": {"a": 5.757, "c": 28.121}, "sites": [["Ba", "6c", 0, 0, 0.1324], ["Ba", "6c", 0, 0, 0.2824], ["Al", "3a", 0, 0, 0], ["Al", "3b", 0, 0, 0.5], ["Ta", "6c", 0, 0, 0.4065], ["O", "18h", 0.1484, 0.8516, 0.4567], ["O", "18h", 0.1632, 0.8368, 0.0388]], "relaxed_in": "r²SCAN", "starting_structure": "a calculated one from the Alexandria database"}, "ground_state": {"method": "r²SCAN", "program": "dft", "energy_above_hull_meV_per_atom": 28, "magnetic_order": "none"}, "notes_on_the_results": {"notes": ["The optical frequencies at Γ are without the shift of the longitudinal modes, which takes none above the highest.", "The zone's boundary is listed only where a wave doubles the cell. The softest mode there has 40% of its kinetic energy on Ba, 40% on Ta and 16% on O, and moves the atoms mostly perpendicular to c.", "The remaining notes are on the crystal's structure and ground state.", "Another structure of this formula, one from Alexandria in space group Fm-3m, lies 28 meV per atom below the crystal."]}, "run_times": {"this_property": ["r²SCAN single point, 21 runs (20 atoms, 32 k-points): 16 to 29 s each on 4 vCPUs (Intel Xeon), summing to 9.4 min.", "r²SCAN single point, 46 runs (40 atoms, 16 k-points): 10 to 29 s each on 16 vCPUs, summing to 14 min.", "r²SCAN DFPT permittivity and Born charges with their ground state (20 atoms, 32 k-points, further k-points of its own for the field's response): 17 s on 16 vCPUs (Intel Xeon).", "phonopy, phonon spectrum and thermal properties from given force constants (20 atoms): 6 s on 4 vCPUs (AMD EPYC).", "phonopy, phonon density of states from given force constants (20 atoms): 4 s on 4 vCPUs (AMD EPYC).", "phonopy, phonon dispersion from given force constants (20 atoms): 1 s on 4 vCPUs (AMD EPYC).", "Together these used 4.4 vCPU-hours."]}}